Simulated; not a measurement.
{"formula": "W6PCl17", "space_group": "C2", "property": "surface energy and band edges", "of": {"face": "(3 1 0)", "terminations": ["Cl, with Cl (out of W2Cl) at 0.58 Å, 2 Cl (out of 6 Cl) at 1.47 Å, half a plane of W at 2.12 Å, W at 2.52 Å, half a plane of Cl at 2.87 Å, 2 Cl at 3.37 Å and P at 4.42 Å beneath it as cut", "Cl, with half a plane of Cl at 1.35 Å, half a plane of W at 2.11 Å, 4 Cl (out of 6 Cl) at 2.72 Å, 2 W (out of W2Cl) at 3.61 Å, Cl at 4.01 Å and WCl at 4.35 Å beneath it as cut"]}, "method": {"name": "r²SCAN+U+rVV10 (U = 3 eV on W) on a slab", "program": "dft"}, "notes": ["The cut isn't flat, but goes round some atoms.", "The cut breaks no bond between nearest neighbours.", "The slab's two sides differ, so its energy and stress are their means, and any pair of numbers is in the order of the terminations.", "With a U, the d or f electrons at a face may have several states, and no other was sought.", "The slab is bare and stoichiometric. A learned potential (PET-OMat) chose its cut.", "The values leave out spin–orbit coupling.", "The remaining notes are on the crystal's structure and ground state.", "The crystal's structure is within 0.1 Å of space group Imm2.", "The magnetic orders were compared without spin–orbit coupling, which is strong on W, and can change which is lowest.", "r²SCAN+U+rVV10 can choose the wrong magnetic order, or give one to a crystal that really has none.", "With a U, an order of the d orbitals can distort a crystal far more than it really does."], "caution": "Some of these results are doubtful; see the notes after them.", "values": {"mean_surface_energy_J_per_m2": null, "ionisation_energy_eV": null, "electron_affinity_eV": null}, "structure": {"cell": {"a": 17.694, "b": 9.91, "c": 7.013, "beta": 113.08}, "sites": [["W", "4c", 0.0003, 0, 0.2308], ["W", "4c", 0.0871, 0.4127, 0.088], ["W", "4c", 0.1509, 0.1382, 0.1486], ["P", "2a", 0, 0.1921, 0], ["Cl", "2a", 0, 0.816, 0], ["Cl", "2b", 0, 0.1617, 0.5], ["Cl", "2b", 0, 0.8321, 0.5], ["Cl", "4c", 0.0005, 0.5162, 0.7531], ["Cl", "4c", 0.1477, 0.9683, 0.3961], ["Cl", "4c", 0.1479, 0.9699, 0.8978], ["Cl", "4c", 0.1682, 0.3054, 0.42], ["Cl", "4c", 0.1684, 0.3078, 0.9147], ["Cl", "4c", 0.1726, 0.6023, 0.1712], ["Cl", "4c", 0.2075, 0.6198, 0.7059]], "relaxed_in": "r²SCAN+U+rVV10 (U = 3 eV on W)", "starting_structure": "a calculated one from the Materials Project", "slab": {"atoms": 240, "thickness_A": 23.8, "surface_cell": {"a": 14.03, "b": 17.31, "gamma": 101.8}}}, "ground_state": {"method": "r²SCAN+U+rVV10", "program": "dft", "energy_above_hull_meV_per_atom": 137, "magnetic_order": "antiferromagnetic"}, "notes_on_the_results": {"notes": ["Those differ slightly, which adds to the error of any difference between the runs, and can by itself fail a check.", "As cut, the slab has an electric field inside, from a polar cut or from charge that passes between its sides, and it wasn't relaxed. Another termination of this face needn't have one. Such a field tilts a slab's levels, and makes its energy depend on its thickness. So its figures are unreliable, and none is given as a value.", "The remaining notes are on the crystal's structure and ground state.", "The crystal's relaxation began in space group Imm2 with 24 atoms in the primitive cell, and didn't keep that symmetry.", "The lowest calculated mixture of competing phases rests on the fitted energy of W, with which that metal's compounds are usually off by 0.1 eV for each of its atoms, and seldom by over 0.3. Alloys and other metal-rich compounds of W are left out in r²SCAN+U+rVV10, and one of them might lower the mixture.", "A U works against bonds between atoms of Mo or W, and favours moments in their place. In this crystal, atoms of Mo or W have moments, and their polyhedra share edges or faces. Not all such neighbours really bond. But if these do, their moments, their couplings and the gap may be false, and a form with shorter bonds may be more stable.", "The gap in r²SCAN+U+rVV10 may be too narrow, but a U on Mo or W can also open a gap in a crystal that is really a metal."], "on_the_method": {"known_error": "None applies, since it gives no value."}}, "run_times": {"this_property": ["The learned potential PET-OMat, first guess at the structure, which DFT may not use (48 atoms): 25 s on 4 vCPUs (AMD EPYC).", "The learned potential PET-OMat, screening and relaxations of candidate slabs, 7 runs: from 10 s (at most 96 atoms) to 8.7 min (at most 200 atoms, 6 faces) on 16 vCPUs (AMD EPYC), summing to 24 min.", "r²SCAN+U+rVV10 relaxation in a fixed cell, 3 runs (spin-polarised): from 1.7 min (48 atoms, 18 k-points, 6 steps) to 11 min (144 atoms, 4 k-points, cell with vacuum, 7 steps) on 16 vCPUs (AMD EPYC), summing to 17 min.", "r²SCAN+U+rVV10 single point, 7 runs (spin-polarised): from 25 s (48 atoms, 12 k-points) to 4.7 min (48 atoms, 192 k-points) on 16 vCPUs (AMD EPYC), summing to 15 min.", "r²SCAN+U+rVV10 single point, 2 runs (spin-polarised, cell with vacuum): 15 min (240 atoms, 4 k-points) and 24 min (144 atoms, 24 k-points) on 32 vCPUs (AMD EPYC).", "r²SCAN+U+rVV10 single point with band energies, 2 runs (spin-polarised): 24 s (48 atoms, 8 k-points, bands at 1 k-point) and 13 min (144 atoms, 6 k-points, bands at 14 k-points, cell with vacuum) on 16 vCPUs (AMD EPYC).", "HSE06 single point with band energies, 2 runs (48 atoms, 4 k-points, bands at 5 k-points, spin-polarised): 2.6 to 5.7 min each on 32 vCPUs.", "PBEsol+U single point, 2 runs (48 atoms, 4 k-points, spin-polarised): 25 to 29 s each on 4 vCPUs (AMD EPYC).", "PBEsol+U search for the lowest filling of the orbitals (48 atoms, 4 k-points, spin-polarised, light settings): 2.9 min on 4 vCPUs (AMD EPYC).", "HSE06 single point (96 atoms, 2 k-points, spin-polarised, cell with vacuum): 95 min on 32 vCPUs (Intel Xeon).", "r²SCAN+U+rVV10 single point (144 atoms, 4 k-points, spin-polarised, cell with vacuum): 15 min on 32 vCPUs (Intel Xeon).", "r²SCAN+U+rVV10 single point, out of memory (240 atoms, 4 k-points, spin-polarised, cell with vacuum): 81 s on 32 vCPUs (Intel Xeon).", "Together these used 104 vCPU-hours.", "These runs were for 4 cuts of its faces together."]}}